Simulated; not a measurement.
{"formula": "Ba2SrWO6", "space_group": "R-3", "property": "point defect", "of": {"defect": "Sr on Ba's site"}, "method": {"name": "HSE06 supercell at one k-point, with the atoms held where r²SCAN left them after a search in PBEsol, and corrected for its size", "program": "VASP 6.6.1, with our DFT code for the band gap and the permittivities, and pydefect 0.10.1 for the correction"}, "notes": ["Charges from +2 to −2 were calculated, in a supercell of 60 atoms whose images lie 10.4 Å apart. There, at one mean-value k-point, away from Γ, VASP relaxed 17 defect structures with PBEsol, and then, with r²SCAN, the best at each charge that the defect held. A relaxation stops, often at its first step in the second functional, once it is predicted to gain under 4 meV more in the first or 8 meV in the second, and that gain is counted. One that runs out of steps may have up to 50 meV left. The size correction (after Kumagai and Oba) uses a static permittivity of 21 to 43 by axis.", "An electron that might trap itself beside it wasn't sought. This Sr has no valence electron left to give once the defect's charge is 0, so at +2 the further holes are on the host's atoms. Only the nearest neighbours are listed, so longer bonds may be left out.", "The remaining notes are on the crystal's structure and ground state.", "In a wide-gap oxide of Ti, V, Nb, Ta, Mo or W, the gap in r²SCAN is typically 0 to 15% below the measured edge of absorption, by our tests."], "caution": "Some of these results are doubtful; see the notes after them.", "structure": {"cell": {"a": 6.125, "c": 14.634}, "sites": [["Ba", "6c", 0, 0, 0.2525], ["Sr", "3a", 0, 0, 0], ["W", "3b", 0, 0, 0.5], ["O", "18f", 0.0444, 0.4612, 0.2426]], "relaxed_in": "r²SCAN", "starting_structure": "a calculated one from the Materials Project"}, "values": {"host_band_gap_eV": 4.44, "stable_charges": [2, 0], "transition_levels": [{"charges": "+2/0", "above_valence_band_eV": 1.03, "below_conduction_band_eV": 3.4}]}, "ground_state": {"method": "r²SCAN", "program": "our DFT code", "energy_above_hull_meV_per_atom": 0, "magnetic_order": "none"}, "notes_on_the_results": {"notes": ["VASP then ran HSE06 on three of the defect's structures and on the perfect cell, with the atoms held. Those are the states that were stable in r²SCAN or might become so, and the hybrid hasn't tested any other charge. The valence-band top is the perfect cell's highest level, moved by r²SCAN's step from its k-point to the true top, and the gap of 4.4 eV is HSE06's by our DFT code. These values leave out spin–orbit coupling, which narrows the ground state's gap by 0.02 eV.", "As the Fermi level rises through the gap, the defect's charge goes from +2 to 0. (+2/0) lies 1.03 eV above the valence-band top and 3.40 eV below the conduction-band bottom. It takes more than one electron at once (negative U), and there the charge +1 lies 0.27 eV higher. No negative state was found to be stable in the gap.", "Counting from the valence-band top, the study from r²SCAN's energies, in the same gap, has (+2/0) at 0.94 eV.", "At a charge of 0, it has 6 O at 2.58 to 2.70 Å, where Ba had 9 O at 2.70 to 3.12 Å (of which 3 O are now 3.50 Å away), and lies 0.3 Å off the site. At a charge of +2, it has 9 O at 2.56 to 3.22 Å, where Ba had 9 O at 2.70 to 3.12 Å (of which 1 O is now 3.61 Å away), and lies 0.4 Å off the site, and one O atom has moved 0.9 Å towards the defect's site, and two O have formed a bond of 1.50 Å.", "In the study in r²SCAN, the last hole at a charge of +2 is bound hardly more deeply, if at all, than one that traps itself in the perfect crystal, which gains 0.90 eV with its self-interaction avoided. So it may belong or pass to the host, and that charge may not be stable. In such a compound of W, HSE06's gap may be too wide as well as too narrow, and the levels' depths err with it.", "Another form of this crystal is 1 meV per atom lower, so this one may be unstable to a distortion that this supercell can't hold."], "on_the_method": {"known_error": "This sort of defect wasn't checked systematically, but donors' levels deeper than 0.1 eV were 0.3 eV from measured ones on average, and anion vacancies' 0.5 eV."}}, "run_times": {"this_property": ["Our DFT code, r²SCAN single point (10 atoms, 4×4×4 k-mesh): 7 s on 4 vCPUs (AMD EPYC).", "Our DFT code, HSE06 single point with band energies (10 atoms, 3×3×3 k-mesh, bands at 2 k-points): 21 s on 16 vCPUs (AMD EPYC).", "Our DFT code, r²SCAN single point with band energies (10 atoms, 5×5×5 k-mesh, bands at 4 k-points): 6 s on 4 vCPUs (AMD EPYC).", "Our DFT code, r²SCAN DFPT Γ-point phonons, permittivity and Born charges with their ground state (10 atoms, 4×4×4 k-mesh, further k-points of its own for the field's response): 17 s on 16 vCPUs (AMD EPYC).", "pydefect, finite-size charge corrections, 17 runs: 2 to 4 s each on 4 vCPUs, summing to 42 s.", "Its runs, timed or not, include those on the perfect crystal, and the semilocal search for the defect's structures."]}}